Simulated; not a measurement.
{"formula": "Ca2P", "space_group": "I4/mmm", "property": "electric field gradients and quadrupole couplings", "method": {"name": "r²SCAN+rVV10", "program": "dft", "known_error": "In our tests on 74 crystals, 83 quadrupole couplings of various elements lay typically 10% from the measured ones, and within 25% four times in five, though small ones can be far off."}, "notes": ["The gradients are for atoms at rest. Vzz is the tensor's principal value of largest size. A coupling is the size of eQVzz/h, for the isotope's tabulated quadrupole moment Q (Stone, IAEA, INDC(NDS)-0833, 2021). A site's number counts its element's sites in the structure's order."], "caution": "Some of these results are doubtful; see the notes after them.", "structure": {"cell": {"a": 4.442, "c": 15.423}, "sites": [["Ca", "4c", 0, 0.5, 0], ["Ca", "4e", 0, 0, 0.1802], ["P", "4e", 0, 0, 0.3661]], "relaxed_in": "r²SCAN+rVV10", "starting_structure": "a calculated one from the Open Quantum Materials Database"}, "values": {"sites": {"Ca1": {"Vzz_1e21_V_per_m2": 0.84, "asymmetry": 0.32, "Vzz_axis": "at right angles to c", "isotope": "43Ca", "quadrupole_coupling_size_MHz": 0.833, "highest_NQR_line_MHz": 0.177}, "Ca2": {"Vzz_1e21_V_per_m2": -2.37, "asymmetry": 0.0, "Vzz_axis": "along c (towards a neighbouring P)", "isotope": "43Ca", "quadrupole_coupling_size_MHz": 2.34, "highest_NQR_line_MHz": 0.501}, "P": {"Vzz_1e21_V_per_m2": -1.65, "asymmetry": 0.0}}}, "ground_state": {"method": "r²SCAN+rVV10", "program": "dft", "energy_above_hull_meV_per_atom": 71, "magnetic_order": "none"}, "notes_on_the_results": {"notes": ["At P, a coarser mesh of k-points may change the gradient by up to a quarter, or by 0.04 × 10²¹ V/m² where it is small."]}, "run_times": {"this_property": ["r²SCAN+rVV10 single point with electric field gradients (6 atoms, 2,700 k-points): 9 s on 16 vCPUs (Intel Xeon).", "r²SCAN+rVV10 single point with electric field gradients (6 atoms, 1,200 k-points): 18 s on 4 vCPUs (Intel Xeon).", "Together these used 3.6 vCPU-minutes."]}}